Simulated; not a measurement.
{"film": "amorphous TeO₂", "guest": "Cs", "charge": "+1", "method": "Plane-wave PAW DFT in our DFT code, at Γ, in fixed periodic cells with one added atom of the guest. Many starts were proposed by a learned potential, and r²SCAN found every structure here, with a cutoff of 330 eV, coarse grids and a held total spin. Energies are single points at those structures, with a free spin and the program's search for lower electronic states, in r²SCAN, r²SCAN+rVV10 and PBEsol at 570 eV, and in HSE06 and DD-PBE0 at 510 eV. (The cutoffs are smooth, and the program's warnings quote their upper ends, 10% higher.) Another method may prefer another site, spin or path than r²SCAN's. DD-PBE0 is PBE0 with 1/ε∞ of exact exchange, here 0.22. A full shell with a wide gap was tested for a magnetic state only in r²SCAN. There is no spin–orbit coupling, and no thermal or zero-point term. A cell's highest filled and lowest empty Kohn–Sham levels are given where they lie at the guest, shifted for its images, which can put them outside the gap.", "cells": "The film is modelled by 6 periodic cells, with no surface, which were chosen from 8 for a low energy and a wide gap. First the learned potential PET-MAD-S 1.6 quenched them from the melt at a median rate of about 50 K/ps, with springs to keep hot anions from pairing. r²SCAN, in an earlier build of our DFT code, then aged each by keeping whichever of over 100 local disturbances lowered it, and r²SCAN+rVV10 relaxed it to zero stress. This record uses 2 of them.", "check_against_measurements": "This film and charge haven't been checked. In the method's main check, which it missed, singly charged ions' barriers in SiO₂ and As₂Se₃ were about a quarter too low. Six looser comparisons were from 56% too low to 31% too high, and four disputed or doubtful measurements were missed by factors of 2 to 9.", "known_errors": "Cells' barriers scatter by a median 21% of their mean. A missed chain leaves a barrier too high, and a missed site too low. Searched twice as hard from another seed, 11 barriers under 2.8 eV moved by a mean of 7% (37% at worst). Higher ones are usually too high: 11 moved by a mean of 12% (39% at worst), mostly downwards. The RPA, at r²SCAN's structures, differed from 113 full shells' barriers by a mean of 4%, and VASP's r²SCAN from 14 barriers by 1%. In cells four times as large, 9 barriers at charge +1 moved by a mean of 1.4%, and 3 other saddles weren't found again. Real films have rarer and deeper traps, and other defects, than a few small cells do.", "film_alone": {"atoms_in_a_cell": {"O": 68, "Te": 34}, "density_g_per_cm3": 5.61, "r²SCAN_permittivity_at_Γ_as_a_median_of_three_cells": {"static": 24.56, "optical": 4.49}, "gap_at_Γ_eV": {"r²SCAN": 3.12, "r²SCAN+rVV10": 3.09, "PBEsol": 2.74, "HSE06": 3.91, "DD-PBE0": 4.42}}, "definitions": "A cell's barrier is the highest top on the lowest chain of hops found that takes the guest from its lowest site to a site at least 10 Å away, and counts from the lowest site. The search, in r²SCAN, pulled the guest from the low sites in many directions, ran elastic bands between some of them, converged the saddles that mattered, and relaxed to both sides of each. The other methods were run only at the first site and r²SCAN's one or two highest tops, so they can miss their own highest. It's that atom's own barrier, with no field and no other defect. The charge is the whole cell's, and the barrier has no correction for its images. The film's strain energy is that of its atoms as they stand, with the guest taken away, over the untouched film. Its lasting change compares the last site with the first, each emptied and relaxed. Two of the film's atoms count as bonded up to 0.33 Å over their covalent radii's sum, unless both are Si, Ge, B or P and they share two or more N, O or C neighbours. A bond is listed as broken or made only if their distance also changes by over 0.5 Å, and a metal's contacts with metals, Si or Ge aren't listed.", "this_charge's_mean_energy_over_the_stablest_at_mid-gap_eV": {"r²SCAN": 0.0, "HSE06": 0.0}, "mean_barrier_eV": {"r²SCAN": 2.74, "r²SCAN+rVV10": 2.74, "PBEsol": 2.5, "HSE06": 2.75, "DD-PBE0": 2.73}, "methods_spread_percent_of_r²SCAN's": 9, "methods_agree_on_the_cells'_order": false, "rates": {"about": "log₁₀ of the rate a second of such a move, from each method's mean barrier, with an assumed prefactor of 10¹³ a second, no field, and the film and the charge unchanged. An error of 0.2 eV is 1.5 powers of ten at 400 °C.", "100 °C": {"r²SCAN": -24.0, "r²SCAN+rVV10": -24.0, "PBEsol": -20.8, "HSE06": -24.1, "DD-PBE0": -23.9, "r²SCAN's_slowest_and_fastest_cells": [-26.0, -22.1]}, "400 °C": {"r²SCAN": -7.5, "r²SCAN+rVV10": -7.5, "PBEsol": -5.7, "HSE06": -7.6, "DD-PBE0": -7.4, "r²SCAN's_slowest_and_fastest_cells": [-8.6, -6.4]}}, "by_cell": {"cell 1": {"search": "5 paths that a learned potential proposed, 343 pulls (80 of them drawing together atoms of the film that had lost a bond) and 12 bands met 106 sites and 32 converged saddles, in 16,266 force calls, of which the last 3,682 gained little or nothing.", "barrier_eV": {"r²SCAN": 2.6, "r²SCAN+rVV10": 2.58, "PBEsol": 2.6, "HSE06": 2.61, "DD-PBE0": 2.61}, "r²SCAN": {"lowest_site": {"film's_bonds_changed": {"broken": {"Te–O": 7}, "made": {"Te–O": 9}}, "neighbours_Å": "O 2.72, O 2.72, O 2.93, O 3.01, O 3.11, O 3.31, O 3.32, Te 3.36, O 3.42, Te 3.63", "guest's_Bader_charge_e": 0.87, "cell's_moment_μB": 0, "film's_strain_energy_eV": 0.92, "atoms_within_3.6_Å_of_the_guest_xyz": "O -0.26 1.97 -1.85; O -1.72 -1.88 0.96; O -2.73 -0.51 -0.94; O 2.26 -0.54 -1.92; O -0.33 -1.03 2.91; O 2.36 2.24 0.61; O 1.70 -2.50 1.37; Te 2.61 0.85 1.94; O -2.18 2.63 -0.16"}, "highest_top": {"distance_from_the_lowest_site_Å": 1.4, "film's_bonds_changed_since_then": {"broken": {"Te–O": 8}, "made": {"Te–O": 6}}, "neighbours_Å": "O 2.71, O 2.85, O 2.85, O 2.91, O 2.97, Te 3.19, O 3.28, O 3.40", "guest's_Bader_charge_e": 0.85, "cell's_moment_μB": 0, "film's_strain_energy_eV": 2.48, "atoms_within_3.6_Å_of_the_guest_xyz": "O 0.08 0.90 -2.55; O 0.12 -2.02 2.01; O -2.03 1.73 -1.00; O 2.68 1.11 -0.21; O 0.94 0.68 2.73; Te -1.20 -2.90 -0.59; Te -0.53 2.90 -1.44; Te 3.12 -0.28 0.98; O -2.15 -1.74 -1.77; Te -0.90 0.30 3.17; O -1.74 2.37 1.70; O -2.45 -2.39 0.78"}, "hops": [{"top_eV": 2.02, "neighbours_at_the_top_Å": "O 2.78, O 2.85, O 2.90, O 3.01, O 3.05, O 3.11, O 3.26, O 3.31, Te 3.33, O 3.58", "next_site_eV": 0.73, "neighbours_there_Å": "O 2.77, O 2.83, O 2.98, O 3.09, O 3.12, O 3.12, O 3.17, O 3.30, Te 3.31, O 3.40", "guest_moves_Å": 0.7, "film's_largest_move_Å": 1.7, "lesser_sites_passed": 1}, {"top_eV": 2.6, "neighbours_at_the_top_Å": "O 2.71, O 2.85, O 2.85, O 2.91, O 2.97, Te 3.19, O 3.28, O 3.40", "next_site_eV": 0.66, "neighbours_there_Å": "O 2.66, O 2.75, O 2.83, O 2.94, O 2.97, O 2.99, O 3.11, Te 3.17, O 3.25, O 3.26, Te 3.56", "guest_moves_Å": 4.6, "film's_largest_move_Å": 3.2, "lesser_sites_passed": 1}, {"top_eV": 1.0, "neighbours_at_the_top_Å": "O 2.70, O 2.81, O 2.85, O 2.94, O 2.94, O 2.99, O 3.20, Te 3.22, O 3.24, O 3.26, Te 3.52", "next_site_eV": 0.79, "neighbours_there_Å": "O 2.68, O 2.89, O 2.90, O 2.92, O 2.92, O 2.99, O 3.20, O 3.24, Te 3.26, O 3.27, Te 3.46", "guest_moves_Å": 0.3, "film's_largest_move_Å": 1.6}, {"top_eV": 2.01, "neighbours_at_the_top_Å": "O 2.72, O 2.76, O 2.87, O 2.92, Te 3.12, O 3.15, O 3.30, O 3.42, O 3.45, O 3.58, Te 3.78", "next_site_eV": 1.31, "neighbours_there_Å": "O 2.79, O 2.80, O 2.92, O 3.03, O 3.05, O 3.09, O 3.36, Te 3.41, O 3.49", "guest_moves_Å": 4.7, "film's_largest_move_Å": 2.0}, {"top_eV": 2.28, "neighbours_at_the_top_Å": "O 2.66, O 2.79, O 2.93, O 2.98, Te 3.14, Te 3.21, O 3.32, O 3.56, O 3.62", "next_site_eV": 1.9, "neighbours_there_Å": "O 2.66, O 2.83, O 3.05, O 3.09, O 3.15, O 3.20, O 3.21, Te 3.21, O 3.23, Te 3.35", "guest_moves_Å": 3.3, "film's_largest_move_Å": 1.7, "lesser_sites_passed": 1}], "film's_bonds_changed_at_the_end": {"broken": {"Te–O": 13}, "made": {"Te–O": 13}}, "lasting_change_in_the_film_eV": 0.23}}, "cell 2": {"search": "4 paths that a learned potential proposed, 379 pulls (139 of them drawing together atoms of the film that had lost a bond) and 11 bands met 155 sites and 23 converged saddles, in 22,511 force calls, of which the last 7,599 gained little or nothing.", "barrier_eV": {"r²SCAN": 2.88, "r²SCAN+rVV10": 2.9, "PBEsol": 2.41, "HSE06": 2.88, "DD-PBE0": 2.84}, "r²SCAN": {"lowest_site": {"film's_bonds_changed": {"broken": {"Te–O": 18}, "made": {"Te–O": 17}}, "neighbours_Å": "O 2.91, O 2.96, O 3.03, O 3.05, O 3.17, O 3.30, O 3.38, O 3.41, O 3.51, Te 3.60", "guest's_Bader_charge_e": 0.9, "cell's_moment_μB": 0, "film's_strain_energy_eV": 1.13, "atoms_within_3.6_Å_of_the_guest_xyz": "O 0.14 2.07 2.03; O -2.14 0.35 2.01; O -1.63 -2.53 -0.38; O 1.85 -1.51 1.89; O 3.16 0.07 0.21; O -2.11 2.52 -0.34; O 2.02 -1.10 -2.48; O 1.80 2.77 -0.88; O 0.00 -0.10 3.51; Te 1.90 0.84 -2.94"}, "highest_top": {"distance_from_the_lowest_site_Å": 6.3, "film's_bonds_changed_since_then": {"broken": {"Te–O": 20}, "made": {"Te–O": 20}}, "neighbours_Å": "O 2.76, O 2.77, O 2.84, O 2.89, O 2.89, O 2.99", "guest's_Bader_charge_e": 0.84, "cell's_moment_μB": 0, "film's_strain_energy_eV": 2.14, "atoms_within_3.6_Å_of_the_guest_xyz": "O -1.30 -2.43 -0.07; O -0.63 2.14 1.64; O 1.06 -1.42 -2.22; O 1.60 -2.36 0.43; O -2.10 1.56 -1.23; O 2.91 -0.05 -0.67; Te 1.11 1.78 2.42; Te 2.50 -1.86 -1.13; Te -1.14 -2.27 -2.27; O 1.49 2.98 0.74; Te -3.41 0.44 -0.03; Te -0.28 3.51 0.13"}, "hops": [{"top_eV": 1.83, "neighbours_at_the_top_Å": "O 2.76, O 2.92, O 2.93, O 3.04, O 3.04, O 3.32, Te 3.37, Te 3.42, O 3.54", "next_site_eV": 0.11, "neighbours_there_Å": "O 2.86, O 2.88, O 3.01, O 3.03, O 3.11, O 3.11, O 3.21, O 3.33, Te 3.51, Te 3.58", "guest_moves_Å": 7.2, "film's_largest_move_Å": 3.8, "lesser_sites_passed": 4}, {"top_eV": 2.42, "top_is": "the highest point of a pull or a band, as no saddle converged", "neighbours_at_the_top_Å": "O 2.62, O 2.77, O 2.77, O 2.80, O 2.96, O 3.15, O 3.26, O 3.68, Te 4.06", "next_site_eV": 0.42, "neighbours_there_Å": "O 2.84, O 2.91, O 2.96, O 3.07, O 3.11, O 3.14, O 3.21, O 3.28, Te 3.50, Te 3.73", "guest_moves_Å": 0.1, "film's_largest_move_Å": 1.8, "lesser_sites_passed": 1}, {"top_eV": 2.23, "neighbours_at_the_top_Å": "O 2.78, O 2.87, O 3.02, O 3.10, Te 3.23, Te 3.32, Te 3.32, O 3.37, O 3.52", "next_site_eV": 1.55, "neighbours_there_Å": "O 2.76, O 2.87, O 3.11, O 3.11, O 3.30, Te 3.35, O 3.39, O 3.43, O 3.49, Te 3.50, Te 3.51", "guest_moves_Å": 4.4, "film's_largest_move_Å": 2.1, "lesser_sites_passed": 4}, {"top_eV": 2.88, "neighbours_at_the_top_Å": "O 2.76, O 2.77, O 2.84, O 2.89, O 2.89, O 2.99", "next_site_eV": 0.97, "neighbours_there_Å": "O 2.79, O 2.81, O 2.90, O 2.96, O 2.96, O 3.02, O 3.05, O 3.12, Te 3.50, O 3.59, Te 3.75", "guest_moves_Å": 5.5, "film's_largest_move_Å": 1.8, "lesser_sites_passed": 1}, {"top_eV": 2.67, "neighbours_at_the_top_Å": "O 2.75, O 2.83, O 2.88, O 3.14, O 3.17, O 3.43, Te 3.45", "next_site_eV": 1.7, "neighbours_there_Å": "O 2.82, O 2.83, O 2.84, O 2.87, O 2.91, O 2.98, O 2.99, O 3.12, O 3.23, Te 3.25, O 3.32, O 3.45", "guest_moves_Å": 4.6, "film's_largest_move_Å": 2.8, "lesser_sites_passed": 2}, {"top_eV": 2.61, "neighbours_at_the_top_Å": "O 2.75, O 2.81, O 2.84, O 2.89, O 3.05, Te 3.13, O 3.15, O 3.17, O 3.44", "next_site_eV": 1.93, "neighbours_there_Å": "O 2.68, O 2.69, O 2.83, O 3.04, O 3.04, O 3.19, Te 3.30", "guest_moves_Å": 3.3, "film's_largest_move_Å": 1.9}], "film's_bonds_changed_at_the_end": {"broken": {"Te–O": 18}, "made": {"Te–O": 20}}, "lasting_change_in_the_film_eV": -0.8}}}, "run_times": ["further relaxations at one charge, in r²SCAN at the searches' cutoff, in our DFT code, 2 runs (103 atoms): 69 to 85 s each on one H100.", "a stretch of the search for hops, in r²SCAN at the searches' cutoff, in our DFT code, 5 runs (103 atoms): 281 to 1,846 s each on one H100.", "searches for saddles and their ends with a learned potential, and not DFT, 4 runs (103 atoms): 451 to 554 s each on one shared H100.", "saddles from proposed paths, in r²SCAN at the searches' cutoff, in our DFT code, 2 runs (103 atoms): 63 to 116 s each on one H100.", "bands that could complete a lower chain, in r²SCAN at the searches' cutoff, in our DFT code (103 atoms): 25 s on one H100.", "single points in r²SCAN, with the search for lower states, in our DFT code, 8 runs (102 to 103 atoms): 127 to 967 s each on 8 vCPUs (AMD EPYC 9755).", "single points in r²SCAN, then r²SCAN+rVV10, then PBEsol, with the search for lower states, in our DFT code, 4 runs (103 atoms): 98 to 126 s each on 8 vCPUs (AMD EPYC 9755).", "single points in HSE06, then DD-PBE0, with the search for lower states, in our DFT code, 4 runs (103 atoms): 14 to 30 s each on one H100.", "relaxations of the film with the guest taken out, in r²SCAN at the searches' cutoff, in our DFT code, 2 runs (102 atoms): 413 to 758 s each on 4 vCPUs (AMD EPYC 9755)."]}